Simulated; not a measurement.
{"material": "Cr(110) on Pt₂Si(112) (ThH₂ structure)", "family": "metal films on silicides and a germanide", "design": {"metal": "Cr(110)", "substrate": "Pt2Si(112)"}, "interface": "Cr(110) on Pt₂Si(112) (ThH₂ structure)", "metal_structure": "bcc", "model": "A clean film on a clean face, at 0 K. It is strained to a common cell with at least six of its atoms to a layer, and never to a smaller one or a multiple of that, even where the two lattices match, so it usually meets the face at many different sites. The work of adhesion is the work to part them, or twice the metal's surface energy if that is less. The contact angle follows from it by the Young–Dupré equation.", "method": "r²SCAN+rVV10 with PAW at 450 eV, in our DFT code. The learned potential PET-MAD searched for the face's reconstruction and the film's placing, and DFT relaxed the lowest that it found, with the ceramic's lower half held and the film's outer layers rigid. There is no dipole correction. Each material's crystal and surface energy, and an insulator's band edges, were calculated once beforehand, and aren't among this design's timed runs.", "check_against_measurements": {"summary": "No measurement of wetting was found for these crystals, so the values are unchecked. On insulating oxides and halides, the same method's changes were 0.73 J/m² off, against 0.84 for predicting none.", "properties": {}}, "known_limit": "The work to part is the strained film's, while the metal's surface energy is the unstrained one. The contact angle, the cap on the work of adhesion and any interface energy therefore mix the two, and may be biased where the strain changes the film's area by over 5%, as it does in this cell. The size of that bias wasn't calculated.", "warnings": ["This method makes chromium far too magnetic, with 2.4 to 2.8 μB inside test films and a lattice constant of 2.945 Å in our DFT code, and 2.7 μB and 2.950 Å for the crystal in VASP, against a measured 0.62 μB and 2.884 Å (as quoted by Harris-Lee et al. 2021, arXiv:2103.02532). Held nonmagnetic, in cells of other strains, its surface energy was a quarter higher, and its work to part about 0.1 J/m² higher on three oxides and 1.0 higher on one nitride. So its values needn't be real chromium's.", "The pair was screened for reactions by a potential with no spin, which can miss this metal's."], "work_of_adhesion_J_per_m2": 4.25, "work_to_part_J_per_m2": 4.25, "work_to_part_before_sides_relax_J_per_m2": 4.4, "work_to_part_by_PET_MAD_J_per_m2": 4.12, "given_back_as_sides_relax_J_per_m2": {"film": 0.03, "ceramic": 0.11}, "contact_angle_degrees": 69, "metal_surface_energy_J_per_m2": 3.13, "ceramic_surface_energy_mean_of_both_faces_J_per_m2": 1.81, "first_layer_above_highest_ceramic_atom_angstrom": 2.11, "first_layer_to_nearest_ceramic_atom": {"Cr–Si": {"least_angstrom": 2.55, "mean_angstrom": 2.91, "film_atoms": 12, "film_atoms_near_the_least": 8, "near_means_within_angstrom": 0.35}, "Cr–Pt": {"least_angstrom": 2.56, "mean_angstrom": 2.67, "film_atoms": 12, "film_atoms_near_the_least": 12, "near_means_within_angstrom": 0.35}}, "in_the_top_angstrom_of_a_cell_of_the_bare_face": "1 Si and 2 Pt", "area_angstrom2": 67.9, "film_principal_strains": [-0.0235, -0.0553], "angle_as_laid_between_film_shortest_in_plane_bond_and_face_shortest_repeat_degrees": 34.4, "k_mesh": [4, 3, 1], "crystals": ["Pt₂Si is indexed in I4/mmm, with a = 3.935 Å, c = 5.933 Å, as DFT relaxed it. It started from the Crystallography Open Database's entry 1539010, which PET-MAD relaxed first."], "structure_relaxed_by_PET_MAD": {"cell_angstrom": [[-5.564, 4.067, 0.0], [-5.564, -8.134, 0.0], [0.0, 0.0, 27.406]], "elements": ["Si", "Si", "Si", "Pt", "Pt", "Pt", "Pt", "Pt", "Pt", "Si", "Si", "Si", "Pt", "Pt", "Pt", "Pt", "Pt", "Pt", "Si", "Si", "Si", "Pt", "Pt", "Pt", "Pt", "Pt", "Pt", "Pt", "Pt", "Pt", "Pt", "Pt", "Pt", "Si", "Si", "Si", "Pt", "Pt", "Pt", "Pt", "Pt", "Pt", "Si", "Si", "Si", "Cr", "Cr", "Cr", "Cr", "Cr", "Cr", "Cr", "Cr", "Cr", "Cr", "Cr", "Cr", "Cr", "Cr", "Cr", "Cr", "Cr", "Cr", "Cr", "Cr", "Cr", "Cr", "Cr", "Cr", "Cr", "Cr", "Cr", "Cr", "Cr", "Cr", "Cr", "Cr", "Cr", "Cr", "Cr", "Cr", "Cr", "Cr", "Cr", "Cr", "Cr", "Cr", "Cr", "Cr", "Cr", "Cr", "Cr", "Cr"], "positions_angstrom": [[-8.349, -1.645, 5.5], [-8.349, -5.712, 5.5], [-2.785, -1.645, 5.5], [-9.694, -3.678, 5.642], [-4.129, 0.389, 5.642], [-4.129, -3.678, 5.642], [-7.008, -3.678, 5.645], [-1.443, 0.389, 5.645], [-7.008, 0.389, 5.645], [-5.566, -3.677, 7.542], [-5.566, -7.744, 7.542], [-5.566, 0.39, 7.542], [-6.951, -1.644, 7.583], [-6.951, -5.711, 7.583], [-1.387, -1.644, 7.583], [-4.179, -5.71, 7.583], [-4.179, 2.424, 7.583], [-4.179, -1.644, 7.583], [-8.346, -1.643, 9.574], [-8.346, -5.71, 9.574], [-2.782, -1.643, 9.574], [-9.738, -3.676, 9.574], [-4.173, 0.391, 9.574], [-4.173, -3.676, 9.574], [-6.955, -3.676, 9.574], [-1.391, 0.391, 9.574], [-6.955, 0.391, 9.574], [-6.958, -1.632, 11.618], [-6.976, -5.72, 11.644], [-1.391, -1.636, 11.553], [-4.178, -5.723, 11.551], [-4.156, 2.427, 11.645], [-4.175, -1.661, 11.618], [-5.604, -3.687, 11.607], [-5.564, -7.745, 11.606], [-5.527, 0.398, 11.607], [-9.757, -3.564, 13.611], [-4.194, 0.372, 13.684], [-4.201, -3.817, 13.586], [-6.938, -3.67, 13.684], [-1.377, 0.27, 13.609], [-6.932, 0.517, 13.585], [-8.225, -1.58, 13.694], [-8.347, -5.715, 13.75], [-2.905, -1.716, 13.693], [-11.135, -3.684, 15.842], [-13.914, -7.75, 15.848], [-10.197, -6.328, 15.795], [-17.642, -9.182, 15.79], [-12.945, -10.43, 15.899], [-14.893, -5.079, 15.896], [-13.46, -2.974, 15.85], [-16.238, -7.032, 15.815], [-12.553, -5.708, 15.732], [-8.812, -4.402, 15.85], [-15.287, -9.804, 15.732], [-11.602, -8.479, 15.811], [-12.996, -4.361, 17.808], [-15.788, -8.427, 17.788], [-12.052, -7.084, 17.792], [-13.919, -1.654, 17.824], [-14.843, -11.15, 17.809], [-16.701, -5.723, 17.847], [-11.578, -2.336, 17.792], [-14.367, -6.402, 17.806], [-10.697, -5.041, 17.792], [-18.082, -7.764, 17.801], [-13.472, -9.107, 17.806], [-15.323, -3.68, 17.798], [-11.14, -3.692, 19.824], [-13.922, -7.759, 19.824], [-10.212, -6.404, 19.824], [-17.631, -9.115, 19.824], [-12.994, -10.47, 19.824], [-14.849, -5.048, 19.824], [-13.458, -3.014, 19.824], [-16.24, -7.081, 19.824], [-12.531, -5.726, 19.824], [-8.821, -4.37, 19.824], [-15.313, -9.793, 19.824], [-11.603, -8.437, 19.824], [-12.994, -4.37, 21.906], [-15.776, -8.437, 21.906], [-12.067, -7.081, 21.906], [-13.922, -1.659, 21.906], [-14.849, -11.148, 21.906], [-16.704, -5.726, 21.906], [-11.603, -2.336, 21.906], [-14.385, -6.403, 21.906], [-10.676, -5.048, 21.906], [-18.095, -7.759, 21.906], [-13.458, -9.115, 21.906], [-15.313, -3.692, 21.906]]}, "structure_relaxed_by_DFT": {"cell_angstrom": [[-5.564, 4.067, 0.0], [-5.564, -8.134, 0.0], [0.0, 0.0, 27.406]], "elements": ["Si", "Si", "Si", "Pt", "Pt", "Pt", "Pt", "Pt", "Pt", "Si", "Si", "Si", "Pt", "Pt", "Pt", "Pt", "Pt", "Pt", "Si", "Si", "Si", "Pt", "Pt", "Pt", "Pt", "Pt", "Pt", "Pt", "Pt", "Pt", "Pt", "Pt", "Pt", "Si", "Si", "Si", "Pt", "Pt", "Pt", "Pt", "Pt", "Pt", "Si", "Si", "Si", "Cr", "Cr", "Cr", "Cr", "Cr", "Cr", "Cr", "Cr", "Cr", "Cr", "Cr", "Cr", "Cr", "Cr", "Cr", "Cr", "Cr", "Cr", "Cr", "Cr", "Cr", "Cr", "Cr", "Cr", "Cr", "Cr", "Cr", "Cr", "Cr", "Cr", "Cr", "Cr", "Cr", "Cr", "Cr", "Cr", "Cr", "Cr", "Cr", "Cr", "Cr", "Cr", "Cr", "Cr", "Cr", "Cr", "Cr", "Cr"], "positions_angstrom": [[-8.349, -1.645, 5.5], [-8.349, -5.712, 5.5], [-2.785, -1.645, 5.5], [-9.694, -3.678, 5.642], [-4.129, 0.389, 5.642], [-4.129, -3.678, 5.642], [-7.008, -3.678, 5.645], [-1.443, 0.389, 5.645], [-7.008, 0.389, 5.645], [-5.566, -3.677, 7.542], [-5.566, -7.744, 7.542], [-5.566, 0.39, 7.542], [-6.951, -1.644, 7.583], [-6.951, -5.711, 7.583], [-1.387, -1.644, 7.583], [-4.179, -5.71, 7.583], [-4.179, 2.424, 7.583], [-4.179, -1.644, 7.583], [-8.346, -1.643, 9.574], [-8.346, -5.71, 9.574], [-2.782, -1.643, 9.574], [-9.738, -3.676, 9.574], [-4.173, 0.391, 9.574], [-4.173, -3.676, 9.574], [-6.955, -3.676, 9.574], [-1.391, 0.391, 9.574], [-6.955, 0.391, 9.574], [-6.954, -1.628, 11.586], [-6.976, -5.717, 11.626], [-1.382, -1.635, 11.544], [-4.182, -5.717, 11.545], [-4.153, 2.431, 11.627], [-4.176, -1.658, 11.585], [-5.601, -3.687, 11.59], [-5.564, -7.743, 11.591], [-5.53, 0.401, 11.59], [-9.745, -3.568, 13.595], [-4.179, 0.371, 13.657], [-4.188, -3.764, 13.564], [-6.952, -3.662, 13.658], [-1.384, 0.283, 13.594], [-6.942, 0.48, 13.564], [-8.263, -1.587, 13.644], [-8.348, -5.712, 13.732], [-2.866, -1.698, 13.641], [-11.133, -3.683, 15.84], [-13.916, -7.75, 15.848], [-10.194, -6.363, 15.841], [-17.64, -9.138, 15.842], [-12.968, -10.444, 15.934], [-14.866, -5.058, 15.932], [-13.48, -3.004, 15.883], [-16.268, -7.072, 15.814], [-12.538, -5.686, 15.757], [-8.79, -4.362, 15.884], [-15.293, -9.812, 15.757], [-11.566, -8.431, 15.813], [-12.983, -4.363, 17.964], [-15.775, -8.43, 17.938], [-12.059, -7.071, 17.938], [-13.917, -1.651, 17.974], [-14.85, -11.139, 17.964], [-16.699, -5.718, 17.984], [-11.595, -2.334, 17.951], [-14.378, -6.406, 17.959], [-10.674, -5.034, 17.951], [-18.081, -7.754, 17.973], [-13.455, -9.096, 17.96], [-15.317, -3.682, 17.972], [-11.134, -3.684, 20.08], [-13.917, -7.751, 20.08], [-10.207, -6.396, 20.08], [-17.626, -9.107, 20.08], [-12.989, -10.462, 20.08], [-14.844, -5.04, 20.08], [-13.453, -3.006, 20.08], [-16.235, -7.073, 20.08], [-12.526, -5.718, 20.08], [-8.816, -4.362, 20.08], [-15.308, -9.785, 20.08], [-11.598, -8.429, 20.08], [-12.989, -4.362, 22.162], [-15.772, -8.429, 22.162], [-12.062, -7.073, 22.162], [-13.917, -1.651, 22.162], [-14.844, -11.14, 22.162], [-16.699, -5.718, 22.162], [-11.598, -2.328, 22.162], [-14.38, -6.395, 22.162], [-10.671, -5.04, 22.162], [-18.09, -7.751, 22.162], [-13.453, -9.107, 22.162], [-15.308, -3.684, 22.162]]}, "notes_on_the_results": {"warnings": ["The ceramic itself would cleave for less than the work of adhesion, at 3.62 J/m²."]}, "run_times": ["search of a film's placings with PET-MAD (93 atoms): 52 s on 16 vCPUs (AMD EPYC).", "r²SCAN+rVV10 relaxation of a slab in our DFT code, 7 runs (45 to 93 atoms): 25 to 1,063 s each on 16 vCPUs (AMD EPYC, Intel Xeon)."]}